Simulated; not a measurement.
{"series": "Ions by the loss of OH2 from MCl(OH2), in the gas", "what_changes": "the central atom, M", "about": "These values are gathered from the members' own records, and the series may have further members that aren't given here. A pair of members is compared in the methods that have both. The methods disagree on it if two put it in opposite orders, each by more than any stated margin, and it's otherwise too close to tell if one is within that margin. Signs are counted likewise. A percentage is null where the mean size is within the margin. Agreement between methods doesn't show that they're right.", "quantities": [{"quantity": "the threshold at 0 K of dissociative ionisation, in eV", "methods_and_checks": ["A threshold is the least energy that an electron has to bring for the parts at rest, with no barrier or resonance calculated, and a negative one means that the step gives out energy. Single points in PySCF, in a triple-zeta basis with diffuse functions (quadruple zeta for CCSD(T)), on ωB97X-D3(BJ) structures, with a shared spin–orbit shift and, unless the value is vertical, zero-point energy. A member may never have been made. Each ion has the lowest form that any start reached. Other isomers weren't searched for, and may lie lower. The check that follows covers only the members that are marked as within it. On 16 measured thresholds of dissociative ionisation (of halomethanes, three hydrides and three carbonyls), ωB97M-V is off by a mean of 0.25 eV (2.1%), which passes the limit of 3% that was set beforehand, as do its trends."], "members": [{"member": "e⁻ + CuCl(OH2) → CuCl⁺ + H2O + 2 e⁻", "ωB97M-V": 11.19, "PBE0-D3(BJ)": 11.1, "r²SCAN-D4": 11.17, "B2GP-PLYP-D3(BJ)": 11.35, "CCSD(T)": 11.43}, {"member": "e⁻ + BCl(OH2) → BCl⁺ + H2O + 2 e⁻", "note": "BCl(OH2) has its OH2 only loosely held, 2.4 Å from B at the nearest, with no true bond.", "ωB97M-V": 10.04, "PBE0-D3(BJ)": 9.84, "r²SCAN-D4": 9.66, "B2GP-PLYP-D3(BJ)": 9.85, "CCSD(T)": 10.08}, {"member": "e⁻ + AlCl(OH2) → AlCl⁺ + H2O + 2 e⁻", "ωB97M-V": 9.6, "PBE0-D3(BJ)": 9.46, "r²SCAN-D4": 9.31, "B2GP-PLYP-D3(BJ)": 9.42, "CCSD(T)": 9.52}, {"member": "e⁻ + GaCl(OH2) → GaCl⁺ + H2O + 2 e⁻", "ωB97M-V": 10.22, "PBE0-D3(BJ)": 10.12, "r²SCAN-D4": 10.15, "B2GP-PLYP-D3(BJ)": 10.13, "CCSD(T)": 10.2}], "agreement": {"margin": 0.05, "all methods": {"on_each_member's_sign": {"agree": 4, "disagree": 0}, "on_each_pair's_order": {"agree": 6, "disagree": 0}}, "PBE0-D3(BJ) against ωB97M-V": {"on_each_member's_sign": {"agree": 4, "disagree": 0}, "on_each_pair's_order": {"agree": 6, "disagree": 0}, "mean_difference": -0.132, "mean_absolute_difference_as_percent_of_the_mean_size": 1.3, "mean_absolute_difference_in_changes_between_members_as_percent_of_their_mean_size": 7.5}, "r²SCAN-D4 against ωB97M-V": {"on_each_member's_sign": {"agree": 4, "disagree": 0}, "on_each_pair's_order": {"agree": 6, "disagree": 0}, "mean_difference": -0.19, "mean_absolute_difference_as_percent_of_the_mean_size": 1.9, "mean_absolute_difference_in_changes_between_members_as_percent_of_their_mean_size": 26.3}, "B2GP-PLYP-D3(BJ) against ωB97M-V": {"on_each_member's_sign": {"agree": 4, "disagree": 0}, "on_each_pair's_order": {"agree": 6, "disagree": 0}, "mean_difference": -0.075, "mean_absolute_difference_as_percent_of_the_mean_size": 1.5, "mean_absolute_difference_in_changes_between_members_as_percent_of_their_mean_size": 23.0}, "CCSD(T) against ωB97M-V": {"on_each_member's_sign": {"agree": 4, "disagree": 0}, "on_each_pair's_order": {"agree": 6, "disagree": 0}, "mean_difference": 0.045, "mean_absolute_difference_as_percent_of_the_mean_size": 0.9, "mean_absolute_difference_in_changes_between_members_as_percent_of_their_mean_size": 20.6}}}, {"quantity": "the threshold at 0 K of dissociative attachment, with the electron on what remains, in eV", "methods_and_checks": ["A threshold is the least energy that an electron has to bring for the parts at rest, with no barrier or resonance calculated, and a negative one means that the step gives out energy. Single points in PySCF, in a triple-zeta basis with diffuse functions (quadruple zeta for CCSD(T)), on ωB97X-D3(BJ) structures, with a shared spin–orbit shift and, unless the value is vertical, zero-point energy. A member may never have been made. Each ion has the lowest form that any start reached. Other isomers weren't searched for, and may lie lower. Thresholds of attachment aren't checked against measurements."], "members": [{"member": "e⁻ + CuCl(OH2) → CuCl⁻ + H2O", "ωB97M-V": -0.13, "PBE0-D3(BJ)": -0.24, "r²SCAN-D4": -0.23, "B2GP-PLYP-D3(BJ)": -0.1, "CCSD(T)": -0.04}, {"member": "e⁻ + BCl(OH2) → BCl⁻ + H2O", "note": "BCl(OH2) has its OH2 only loosely held, 2.4 Å from B at the nearest, with no true bond.", "ωB97M-V": 0.23, "PBE0-D3(BJ)": 0.02, "r²SCAN-D4": -0.08, "B2GP-PLYP-D3(BJ)": 0.18, "CCSD(T)": 0.22}, {"member": "e⁻ + AlCl(OH2) → AlCl⁻ + H2O", "ωB97M-V": 0.3, "PBE0-D3(BJ)": 0.06, "r²SCAN-D4": 0.01, "B2GP-PLYP-D3(BJ)": 0.19, "CCSD(T)": 0.13}, {"member": "e⁻ + GaCl(OH2) → GaCl⁻ + H2O", "ωB97M-V": 0.14, "PBE0-D3(BJ)": 0.03, "r²SCAN-D4": 0.0, "B2GP-PLYP-D3(BJ)": 0.12, "CCSD(T)": 0.08}], "agreement": {"margin": 0.05, "all methods": {"on_each_member's_sign": {"agree": 0, "disagree": 1, "too_close_to_tell": 3}, "on_each_pair's_order": {"agree": 3, "disagree": 2, "too_close_to_tell": 1}}, "PBE0-D3(BJ) against ωB97M-V": {"on_each_member's_sign": {"agree": 2, "disagree": 0, "too_close_to_tell": 2}, "on_each_pair's_order": {"agree": 3, "disagree": 0, "too_close_to_tell": 3}, "mean_difference": -0.168, "mean_absolute_difference_as_percent_of_the_mean_size": 83.8, "mean_absolute_difference_in_changes_between_members_as_percent_of_their_mean_size": 35.5}, "r²SCAN-D4 against ωB97M-V": {"on_each_member's_sign": {"agree": 1, "disagree": 1, "too_close_to_tell": 2}, "on_each_pair's_order": {"agree": 4, "disagree": 1, "too_close_to_tell": 1}, "mean_difference": -0.21, "mean_absolute_difference_as_percent_of_the_mean_size": 105.0, "mean_absolute_difference_in_changes_between_members_as_percent_of_their_mean_size": 56.5}, "B2GP-PLYP-D3(BJ) against ωB97M-V": {"on_each_member's_sign": {"agree": 4, "disagree": 0}, "on_each_pair's_order": {"agree": 5, "disagree": 0, "too_close_to_tell": 1}, "mean_difference": -0.0375, "mean_absolute_difference_as_percent_of_the_mean_size": 26.3, "mean_absolute_difference_in_changes_between_members_as_percent_of_their_mean_size": 32.6}, "CCSD(T) against ωB97M-V": {"on_each_member's_sign": {"agree": 3, "disagree": 0, "too_close_to_tell": 1}, "on_each_pair's_order": {"agree": 4, "disagree": 1, "too_close_to_tell": 1}, "mean_difference": -0.0375, "mean_absolute_difference_as_percent_of_the_mean_size": 41.2, "mean_absolute_difference_in_changes_between_members_as_percent_of_their_mean_size": 60.1}}}]}